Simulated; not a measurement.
{"formula": "Sc3Ti5N8", "space_group": "R-3m", "property": "phonon spectrum", "method": {"name": "harmonic phonons by finite displacements in r²SCAN", "program": "The DFT code for the forces and phonopy 4.13 for the interpolation, with our own scripts for the force constants and sums", "known_error": "In our tests on crystals that r²SCAN makes metals without moments, the entropy at 298 K was typically 2% from the measured one and at worst 13% too low (13 crystals), the highest optical frequency at Γ, without any longitudinal shift, typically 4% and at worst 14% (14), and the zone's boundary wasn't tested."}, "notes": ["The force constants are from frozen waves at 4 distinct wavevectors, on a superlattice that is at least 12 Å across.", "The electrons are smeared by 0.15 eV, which weakens any anomaly that comes from the Fermi surface.", "The sums over the modes are given whether or not the crystal survives to each temperature, and leave out anharmonicity, thermal expansion and the electrons' part.", "The k-points can move a metal's low modes far: in our tests a denser mesh raised one by half in one metal, and made a large imaginary one real in another.", "An instability that the Fermi surface causes between the calculated wavevectors could be missed, as could a weak one to a uniform strain.", "The Debye temperature is that of a Debye spectrum with the same mean frequency, and can lie far from the usual one, which rests on the sound waves.", "The dispersion's lines are in the reciprocal axes of the conventional cell, and run from Γ up to the wave that doubles the primitive cell. A point with * is interpolated, which is least sure for the lowest branches, and can make a real mode imaginary.", "Wavevectors q are in the reciprocal axes of the conventional cell."], "values": {"has_imaginary_modes": false, "highest_frequency_cm-1": 647, "optical_frequencies_at_gamma_cm-1": [177, 184, 184, 209, 209, 219, 225, 225, 274, 278, 278, 279, 279, 281, 319, 336, 336, 393, 393, 398, 437, 466, 466, 469, 469, 477, 522, 522, 525, 525, 527, 531, 533, 534, 534, 537, 540, 540, 547, 547, 555, 557, 635, 635, 647], "frequencies_at_zone_boundary_cm-1": {"q = (0, 1/2, 1)": [114, 174, 189, 196, 199, 203, 204, 214, 217, 244, 248, 253, 260, 270, 280, 283, 287, 291, 297, 325, 330, 334, 358, 372, 438, 459, 459, 471, 473, 512, 512, 514, 517, 520, 522, 524, 526, 530, 542, 543, 544, 547, 550, 553, 554, 586, 591, 603], "q = (1/2, 0, 1/2)": [163, 168, 170, 172, 202, 227, 232, 233, 234, 238, 240, 263, 265, 270, 270, 291, 302, 303, 324, 342, 357, 365, 369, 387, 457, 461, 478, 482, 500, 501, 512, 518, 523, 524, 524, 530, 531, 535, 536, 540, 543, 549, 567, 568, 580, 586, 589, 596], "q = (0, 0, 3/2)": [163, 163, 178, 178, 191, 227, 227, 248, 250, 261, 261, 263, 263, 266, 280, 280, 290, 297, 328, 328, 352, 369, 369, 400, 462, 462, 476, 476, 493, 507, 513, 513, 525, 525, 528, 534, 538, 538, 539, 544, 544, 554, 574, 577, 577, 584, 586, 586]}, "dispersion_cm-1": {"(ζ, 0, 0)": {"ζ = 0": [0, 0, 0, 177, 184, 184, 209, 209, 219, 225, 225, 274, 278, 278, 279, 279, 281, 319, 336, 336, 393, 393, 398, 437, 466, 466, 469, 469, 477, 522, 522, 525, 525, 527, 531, 533, 535, 535, 537, 540, 540, 547, 547, 555, 557, 635, 635, 647], "ζ = 3/4*": [133, 142, 166, 197, 209, 215, 219, 226, 227, 242, 252, 255, 262, 272, 283, 287, 300, 311, 317, 331, 352, 359, 365, 395, 456, 458, 473, 473, 489, 510, 512, 516, 522, 523, 528, 529, 531, 535, 538, 543, 546, 555, 557, 566, 570, 588, 595, 601], "ζ = 3/2": [114, 174, 189, 196, 199, 203, 204, 214, 217, 244, 248, 253, 260, 270, 280, 283, 287, 291, 297, 325, 330, 334, 358, 372, 438, 459, 459, 471, 473, 512, 512, 514, 517, 520, 522, 524, 526, 530, 542, 543, 544, 547, 550, 553, 554, 586, 591, 603]}, "(ζ, ζ, 0)": {"ζ = 0": [0, 0, 0, 177, 184, 184, 209, 209, 219, 225, 225, 274, 278, 278, 279, 279, 281, 319, 336, 336, 393, 393, 398, 437, 466, 466, 469, 469, 477, 522, 522, 525, 525, 527, 531, 533, 535, 535, 537, 540, 540, 547, 547, 555, 557, 635, 635, 647], "ζ = 1/3*": [138, 172, 186, 188, 205, 207, 212, 219, 224, 248, 250, 251, 263, 273, 278, 284, 303, 314, 319, 321, 342, 350, 358, 361, 448, 460, 462, 480, 493, 498, 509, 514, 515, 520, 520, 529, 535, 536, 538, 544, 546, 548, 560, 563, 566, 578, 585, 595], "ζ = 1/2": [114, 174, 189, 196, 199, 203, 204, 214, 217, 244, 248, 253, 260, 270, 280, 283, 287, 291, 297, 325, 330, 334, 358, 372, 438, 459, 459, 471, 473, 512, 512, 514, 517, 520, 522, 524, 526, 530, 542, 543, 544, 547, 550, 553, 554, 586, 591, 603]}, "(0, 0, ζ)": {"ζ = 0": [0, 0, 0, 177, 184, 184, 209, 209, 219, 225, 225, 274, 278, 278, 279, 279, 281, 319, 336, 336, 393, 393, 398, 437, 466, 466, 469, 469, 477, 522, 522, 525, 525, 527, 531, 533, 535, 535, 537, 540, 540, 547, 547, 555, 557, 635, 635, 647], "ζ = 3/4*": [96, 96, 155, 185, 195, 195, 215, 215, 231, 236, 236, 265, 273, 273, 277, 288, 288, 327, 327, 329, 376, 383, 383, 420, 463, 463, 473, 473, 480, 516, 516, 523, 526, 526, 528, 537, 537, 538, 541, 542, 542, 546, 555, 555, 562, 618, 618, 622], "ζ = 3/2": [163, 163, 178, 178, 191, 227, 227, 248, 250, 261, 261, 263, 263, 266, 280, 280, 290, 297, 328, 328, 352, 369, 369, 400, 462, 462, 476, 476, 493, 507, 513, 513, 525, 525, 528, 534, 538, 538, 539, 544, 544, 554, 574, 577, 577, 584, 586, 586]}}, "density_of_states": {"bin_width_cm-1": 40, "percent_of_modes": [0, 0, 1, 3, 6, 11, 11, 8, 7, 4, 1, 8, 10, 22, 8, 2, 0]}, "mean_frequency_cm-1": 395, "mean_frequency_by_element_cm-1": {"Sc": 304, "Ti": 253, "N": 518}, "debye_temperature_of_the_mean_frequency_K": 758, "widest_gap_cm-1": 0, "zero_point_energy_meV_per_atom": 73.5, "vibrational_free_energy_meV_per_atom": {"50 K": 73, "100 K": 73, "200 K": 68, "298 K": 56, "600 K": -15, "1000 K": -164}, "vibrational_entropy_J_per_K_mol_atoms": {"50 K": 0.2, "100 K": 2.0, "200 K": 8.3, "298 K": 14.7, "600 K": 29.4, "1000 K": 41.5}, "isochoric_heat_capacity_J_per_K_mol_atoms": {"50 K": 0.9, "100 K": 5.0, "200 K": 13.5, "298 K": 18.3, "600 K": 23.0, "1000 K": 24.2}, "isochoric_specific_heat_at_298_K_J_per_g_K": 0.603, "mean_on_site_force_constant_N_per_m": {"Sc": 264, "Ti": 198, "N": 226}, "rms_displacement_along_one_axis_at_298_K_Å": {"Sc": 0.053, "Ti": 0.059, "N": 0.058}, "rms_displacement_along_one_axis_at_0_K_Å": {"Sc": 0.037, "Ti": 0.039, "N": 0.049}, "rms_displacement_by_axis_at_298_K_Å": {"Sc": {"c": 0.054, "perpendicular to c": 0.052}, "Ti": {"c": 0.058, "perpendicular to c": 0.06}, "N": {"c": 0.058, "perpendicular to c": 0.059}}}, "structure": {"cell": {"a": 6.103, "c": 15.004}, "sites": [["Sc", "9d", 0.5, 0, 0.5], ["Ti", "3a", 0, 0, 0], ["Ti", "3b", 0, 0, 0.5], ["Ti", "9e", 0.5, 0, 0], ["N", "6c", 0, 0, 0.2547], ["N", "18h", 0.1638, 0.8362, 0.5862]], "relaxed_in": "r²SCAN", "starting_structure": "a calculated one from the Alexandria database"}, "ground_state": {"method": "r²SCAN", "program": "dft", "energy_above_hull_meV_per_atom": 8, "magnetic_order": "none"}, "notes_on_the_results": {"notes": ["The zone's boundary is listed only where a wave doubles the cell. The softest mode there has 95% of its kinetic energy on Ti. Ti moves furthest.", "The spectrum has no gap wider than 6 cm⁻¹."]}, "run_times": {"this_property": ["r²SCAN single point (16 atoms, 8×8×8 k-mesh): 57 s on 4 vCPUs (Intel Xeon).", "r²SCAN single point, 54 runs: from 24 s (16 atoms, 8×8×8 k-mesh) to 4.3 min (32 atoms, 256 k-points) on 16 vCPUs, summing to 76 min.", "phonopy, phonon spectrum and thermal properties from given force constants (16 atoms): 2 s on 4 vCPUs (AMD EPYC).", "phonopy, phonon density of states from given force constants (16 atoms): 2 s on 4 vCPUs (AMD EPYC).", "phonopy, phonon dispersion from given force constants (16 atoms): 1 s on 4 vCPUs (AMD EPYC).", "Together these used 20 vCPU-hours."]}}